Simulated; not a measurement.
{"formula": "InSn3Cl7", "space_group": "C2/m", "property": "effective masses", "method": {"name": "r²SCAN+rVV10 without spin–orbit coupling or phonons, as the bare bands' conductivity masses, averaged over each edge's carriers at 300 K", "program": "The DFT code and BoltzTraP2 26.3.1", "known_error": "In our tests against HSE06 with spin–orbit coupling, r²SCAN's mean masses were 8% off for the electrons of 12 semiconductors and 13% off for the holes of nine, which were mostly too light."}, "notes": ["A carrier's mass is the harmonic mean over directions.", "The distance to the next band is the least at one k-point, among the states within 0.1 eV of the edge.", "Spin–orbit coupling on its heavy atoms can change the masses markedly.", "Coordinates of k are in the reciprocal axes of the conventional cell.", "The remaining notes are on the crystal's structure and ground state.", "The gap of a halide in r²SCAN+rVV10 is typically 25 to 35% too narrow, by our tests."], "values": {"electron_mass_mₑ": 0.96, "electron_masses_by_direction_mₑ": {"at 15° from the normal to the bc plane": 0.6, "along b": 1.3, "at 15° from c": 1.4}, "electron_density_of_states_mass_mₑ": 1.9, "effective_density_of_conduction_states_at_300_K_per_cm3": 6.5e+19, "conduction_bottom_at": "near k = (0.01, 0.5, 0.48)", "distance_to_the_next_conduction_band_eV": 0.24, "hole_mass_mₑ": 1.4, "hole_masses_by_direction_mₑ": {"at 3° from [101]": 0.73, "along b": 1.5, "at 12° from [10−1]": 5.7}, "hole_density_of_states_mass_mₑ": 2.6, "effective_density_of_valence_states_at_300_K_per_cm3": 1.1e+20, "valence_top_at": "near k = (0, 0.88, 0)", "distance_to_the_next_valence_band_eV": 0.14}, "structure": {"cell": {"a": 8.856, "b": 10.478, "c": 6.897, "beta": 107.22}, "sites": [["In", "2a", 0, 0, 0], ["Sn", "2b", 0, 0.5, 0], ["Sn", "4h", 0, 0.268, 0.5], ["Cl", "2c", 0, 0, 0.5], ["Cl", "4i", 0.3416, 0, 0.2962], ["Cl", "8j", 0.1792, 0.2939, 0.2187]], "relaxed_in": "r²SCAN+rVV10", "starting_structure": "a calculated one from the Alexandria database"}, "ground_state": {"method": "r²SCAN+rVV10", "program": "dft", "energy_above_hull_meV_per_atom": 92, "magnetic_order": "none"}, "run_times": {"this_property": ["r²SCAN+rVV10 single point with band energies, 5 runs (11 atoms, 36 k-points): from 7 s (bands at 52 k-points) to 30 s (bands at 320 k-points) on 16 vCPUs (Intel Xeon), summing to 92 s.", "r²SCAN+rVV10 single point with band energies (11 atoms, 36 k-points, bands at 2 k-points): 15 s on 4 vCPUs (Intel Xeon).", "BoltzTraP2, band interpolation and Boltzmann transport (11 atoms, 4 bands, 568 irreducible k-points): 4 s on 4 vCPUs (AMD EPYC).", "Together these used 26 vCPU-minutes."]}}